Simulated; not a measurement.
{"formula": "Cu2FeSnS4", "space_group": "P-42m", "property": "surface energy and work function", "of": {"face": "(1 1 0)", "termination": "half a plane of Cu, with S at 0.09 Å beneath it as cut"}, "method": {"name": "r²SCAN on a slab", "program": "dft", "known_error": "In our r²SCAN tests on four faces of Fe and Ni, work functions were 0.25 to 1.0 eV too low, and Fe's mean surface energy matched measurement; other magnets' are untested."}, "notes": ["The slab was started in the crystal's magnetic order, and no other was tried at the face.", "The surface stress is rough: in our test on one face of a metal, it went from 0.8 to 1.9 N/m with the mesh and the thickness.", "The moments are sizes, for each element's outermost atoms, however deep those lie. Each is within a sphere whose radius is about 0.4 of its atom's shortest bond, so a change in that bond at the face changes the value by that alone.", "The cut leaves half of one plane on each side, and a face that ends in a whole plane can have very different values.", "The cut breaks 9.8 Cu–S (2.30 Å) and 4.9 Sn–S (2.45 Å) bonds per nm², for the two new faces together.", "The slab is bare and stoichiometric. A learned potential (PET-OMat) chose its cut and starting positions, from which r²SCAN relaxed it. A reconstruction may have been missed, and no other thickness was tried.", "The values leave out spin–orbit coupling.", "The remaining notes are on the crystal's structure and ground state.", "r²SCAN can give a metal moments that are too large, or that the real one lacks, and can choose the wrong order."], "caution": "Some of these results are doubtful; see the notes after them.", "structure": {"cell": {"a": 5.442, "c": 5.313}, "sites": [["Cu", "2e", 0.5, 0, 0], ["Fe", "1b", 0.5, 0.5, 0.5], ["Sn", "1c", 0, 0, 0.5], ["S", "4n", 0.2613, 0.2613, 0.2358]], "relaxed_in": "r²SCAN", "starting_structure": "a calculated one from the Materials Project", "slab": {"atoms": 32, "thickness_A": 15.4, "surface_cell": {"a": 5.31, "b": 7.7, "gamma": 90.0}}}, "values": {"surface_energy_J_per_m2": 0.6, "work_function_eV": 5.38, "tensile_surface_stress_averaged_over_directions_N_per_m": 0.4, "outer_atoms_move_out_from_slab_middle_A": {"Cu": -1.21}, "moment_within_spheres_of_topmost_atoms_μB": {"Fe": 3.37}, "their_moment_within_spheres_in_the_crystal_μB": {"Fe": 3.21}}, "ground_state": {"method": "r²SCAN", "program": "dft", "energy_above_hull_meV_per_atom": 19, "magnetic_order": "antiferromagnetic"}, "notes_on_the_results": {"notes": ["Relaxing forms new Cu–S bonds of 2.31 Å in place of severed ones.", "It moves Cu atoms by up to 2.2 Å, so the values are of a face that has rearranged, and may no longer end as it was cut.", "Another cut of this face gives 0.5 J/m², as the mean of its two sides.", "The remaining notes are on the crystal's structure and ground state.", "The ground state's bands, in r²SCAN, touch or overlap only slightly, and that functional can close a real gap."]}, "run_times": {"this_property": ["The learned potential PET-OMat, first guess at the structure, which DFT may not use (16 atoms): 8 s on 4 vCPUs (AMD EPYC).", "The learned potential PET-OMat, screening and relaxations of candidate slabs, 4 runs: from 74 s (at most 96 atoms, 1 face) to 4.7 min (at most 96 atoms, 12 faces) on 16 vCPUs (AMD EPYC), summing to 9.3 min.", "r²SCAN relaxation in a fixed cell, 4 runs (spin-polarised, cell with vacuum): from 1.9 min (32 atoms, 25 k-points, 5 steps) to 5.8 min (64 atoms, 15 k-points, 6 steps) on 16 vCPUs (Intel Xeon), summing to 17 min.", "r²SCAN single point, 7 runs (spin-polarised): from 42 s (16 atoms, 792 k-points) to 9.6 min (64 atoms, 40 k-points, cell with vacuum) on 16 vCPUs, summing to 26 min.", "r²SCAN single point with band energies (32 atoms, 64 k-points, bands at 11 k-points, spin-polarised, cell with vacuum): 64 s on 16 vCPUs (AMD EPYC).", "Together these used 14 vCPU-hours.", "These runs were for 4 cuts of its faces together."]}}